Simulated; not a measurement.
{"material": "AlN with Ca on 16.7% of the cation sites and Hf on 16.7% of the cation sites, as a (0001) film at -2% biaxial strain", "series": ["AlN with 8 X on cation sites and 8 Hf on cation sites, in a cell of 48 formula units, as a film at -2% strain: the element X changes", "AlN with 8 Ca on cation sites and 8 X on cation sites, in a cell of 48 formula units, as a film at -2% strain: the element X changes", "AlN with n Ca on cation sites and n Hf on cation sites, in a cell of 48 formula units, as a film at -2% strain: the number n changes", "AlN with 8 Ca on cation sites and 8 Hf on cation sites, in a cell of 48 formula units, as a film: the strain changes"], "method": "Plane-wave PAW DFT in our DFT code, with static nuclei, in a neutral periodic cell of 48 formula units, Al32Ca8Hf8N48. Structures were searched with the learned potential PET-MAD, which also proposed the steps, and relaxed on r²SCAN+rVV10's forces at the k-point (¼, ¼, ¼). Values in r²SCAN, PBEsol and LDA are each relaxed again in that functional, on its own lattice, and HSE06's are single points on the r²SCAN+rVV10 structures. Energies, gaps and charges are taken on four k-points that include Γ, after a search for lower electronic states, which also tries spin in the main method, and in the others if the gap is narrow. A gap is between the last filled and the first empty level there, a defect's included. The smooth cutoff is centred at 570 eV, or 510 eV in HSE06. The film is a bulk cell with no surfaces, whose plane is held at this strain from the same composition's stress-free wurtzite phase (positive is tensile). Its height is free. The cations are in one fixed quasi-random arrangement. Coordinations are Hoppe's effective ones, with their weighted bond lengths. The layered structure is the wurtzite's own cell, relaxed with each column's mean buckling held at zero, so it needn't be a minimum. Two cells' levels are lined up by the mean electrostatic potential at their N atoms. There is no vibrational, surface or interface energy.", "known_errors": ["The checks against measurements give mean differences, for r²SCAN+rVV10 unless another method is named. Our marks were set beforehand. A value's is in brackets, and changes between compositions or stresses have to be within 50% of their size, with 80% going the right way.", "The lattice constant a, against AlScN and GaScN films: 0.8% off on 13 values (mark 1%); the changes are 31% off; 9 of 9 go the right way. This met our marks.", "The ratio c/a, against AlScN, AlBN, GaScN and ZnMgO films: 0.9% off on 20 values (mark 1.5%); the changes are 33% off; 12 of 12 go the right way. This met our marks.", "The HSE06 gap, against AlScN, AlBN, AlYN and ZnMgO films: 12% off on 13 values (mark 10%); the changes are 39% off; 7 of 8 go the right way. This missed our marks.", "The dopant's share past which rock salt is lower than wurtzite, against where it first appears in films: 33% off on 4 values (mark 25%). This missed our marks. It's 49% against 35 to 40% in AlScN, 37% against 58% in ZnMgO, and 19% against 30% in AlCrN.", "Other dopants weren't checked, nor the effects of vacancies or strain.", "VASP's r²SCAN+rVV10 differs by 1% on 7 energies (of 339 meV per formula unit on average).", "In undoped crystals, on 33 energies (of 350 meV per formula unit on average), the differences from the RPA are 3% for r²SCAN+rVV10, 5% for r²SCAN, 9% for PBEsol, 6% for LDA and 4% for HSE06.", "A doped cell's stress-free phases are searched twice, the second time harder. So a lower form may remain.", "Another quasi-random arrangement of the dopants changed 36 energies between phases by 5% on average, and 27 meV per formula unit at most."], "energy_over_the_wurtzite_phase_meV_per_formula_unit": {"layered hexagonal (held flat)": {"r²SCAN+rVV10": 437.2, "r²SCAN": 442.3, "PBEsol": 396.0, "LDA": 398.5, "HSE06": 438.1, "methods_agree_on_the_sign": "yes"}}, "lowest_of_these": {"r²SCAN+rVV10": "wurtzite", "r²SCAN": "wurtzite", "PBEsol": "wurtzite", "LDA": "wurtzite", "HSE06": "wurtzite"}, "changes": {"from": "AlN with Ca on 16.7% of the cation sites and Hf on 16.7% of the cation sites, as a (0001) film at 0% biaxial strain", "the layered hexagonal (held flat) phase's energy over the wurtzite phase's, in meV per formula unit": {"r²SCAN+rVV10": 124.6, "r²SCAN": 121.2, "PBEsol": 123.1, "LDA": 127.6, "HSE06": 121.4, "methods_agree_on_the_sign": "yes"}, "the wurtzite phase's gap, in eV": {"r²SCAN+rVV10": 0.03, "r²SCAN": 0.02, "PBEsol": 0.02, "LDA": 0.04, "HSE06": 0.01, "methods_agree_on_the_sign": "too close to tell"}, "the wurtzite phase's last filled and first empty levels, in eV": {"HSE06": [-0.03, -0.01]}}, "phases": {"wurtzite": {"search": "PET-MAD relaxed 17 starts, of which 17 kept this phase, and r²SCAN+rVV10 refined 1.", "r²SCAN+rVV10": {"a_A": 3.232, "c_A": 5.244, "c_over_a": 1.622, "mean_u": 0.3809, "least_and_most_buckling_of_a_column_A": [0.29, 0.8], "volume_per_cation_site_A3": 23.72, "by_element": {"Al": {"coordination": 3.9, "bond_A": 1.897, "bader_charge_e": 2.49}, "Ca": {"coordination": 4.0, "bond_A": 2.261, "bader_charge_e": 1.42}, "Hf": {"coordination": 4.0, "bond_A": 2.035, "bader_charge_e": 2.29}, "N": {"coordination": 3.5, "bond_A": 1.931, "bader_charge_e": -2.28}}, "mean_stress_in_the_plane_GPa": -6.0}, "r²SCAN": {"a_A": 3.236, "c_A": 5.255}, "PBEsol": {"a_A": 3.237, "c_A": 5.243}, "LDA": {"a_A": 3.212, "c_A": 5.195}, "gap_eV": {"r²SCAN+rVV10": 2.18, "r²SCAN": 2.2, "PBEsol": 1.81, "LDA": 1.77, "HSE06": 2.95}}, "layered hexagonal (held flat)": {"r²SCAN+rVV10": {"a_A": 3.232, "c_A": 4.817, "c_over_a": 1.49, "mean_u": 0.5, "least_and_most_buckling_of_a_column_A": [0.0, 0.0], "volume_per_cation_site_A3": 21.79, "by_element": {"Al": {"coordination": 3.4, "bond_A": 1.823, "bader_charge_e": 2.5}, "Ca": {"coordination": 4.2, "bond_A": 2.203, "bader_charge_e": 1.38}, "Hf": {"coordination": 4.1, "bond_A": 2.033, "bader_charge_e": 2.32}, "N": {"coordination": 3.0, "bond_A": 1.866, "bader_charge_e": -2.28}}, "mean_stress_in_the_plane_GPa": -30.3}, "r²SCAN": {"a_A": 3.236, "c_A": 4.882}, "PBEsol": {"a_A": 3.237, "c_A": 4.735}, "LDA": {"a_A": 3.212, "c_A": 4.658}, "gap_eV": {"r²SCAN+rVV10": 1.92, "r²SCAN": 2.02, "PBEsol": 1.38, "LDA": 1.26, "HSE06": 2.6}, "last_filled_and_first_empty_levels'_shifts_from_the_wurtzite_phase_eV": {"HSE06": [0.17, -0.18]}}}, "r²SCAN+rVV10_structure_of_the_wurtzite_phase": {"cell_A": [[9.696, 0.0, 0.0], [0.0, 11.196, 0.0], [0.0, 0.0, 10.487]], "fractional_positions": {"Al": "0.9985 0.0111 0.9933; 0.1674 0.2427 0.0001; 0.0013 0.1557 0.2448; 0.9944 0.0088 0.5019; 0.1542 0.2586 0.5035; 0.9961 0.1711 0.7464; 0.1608 0.4155 0.7427; 0.9881 0.6723 0.2655; 0.1587 0.9290 0.2592; 0.9900 0.4994 0.5174; 0.9879 0.6688 0.7428; 0.1568 0.9184 0.7474; 0.3291 0.1649 0.2585; 0.5072 0.4073 0.2575; 0.5106 0.2514 0.4923; 0.3327 0.4956 0.0177; 0.5032 0.7381 0.9962; 0.5130 0.9236 0.2636; 0.5181 0.7524 0.5024; 0.5126 0.9027 0.7406; 0.8341 0.2451 0.9864; 0.6723 0.1573 0.2593; 0.6756 0.9982 0.5015; 0.8346 0.2453 0.5037; 0.6713 0.1652 0.7344; 0.8320 0.4123 0.7429; 0.6588 0.4945 0.9967; 0.8362 0.9230 0.2621; 0.6783 0.4992 0.5067; 0.8291 0.7566 0.5107; 0.6722 0.6638 0.7429; 0.8408 0.9264 0.7427", "Ca": "0.1635 0.4018 0.2493; 0.3442 0.9894 0.0002; 0.3428 0.0068 0.4908; 0.3305 0.1570 0.7362; 0.5082 0.4133 0.7529; 0.3385 0.6883 0.7662; 0.6672 0.0030 0.9906; 0.8101 0.7639 0.9843", "Hf": "0.9943 0.4963 0.9864; 0.1439 0.7579 0.0117; 0.1587 0.7547 0.4988; 0.5043 0.2511 0.0105; 0.3381 0.6740 0.2353; 0.3342 0.4936 0.4981; 0.8333 0.4073 0.2516; 0.6723 0.6674 0.2536", "N": "0.9961 0.9970 0.1854; 0.1642 0.2166 0.1773; 0.9965 0.1702 0.4316; 0.1458 0.4243 0.4595; 0.0038 0.0113 0.6818; 0.1385 0.2624 0.6814; 0.0022 0.1753 0.9336; 0.1763 0.4121 0.9482; 0.9807 0.5201 0.1825; 0.1475 0.7584 0.2132; 0.9825 0.6591 0.4471; 0.1376 0.9201 0.4339; 0.9949 0.5015 0.7030; 0.1337 0.7596 0.6865; 0.0005 0.6615 0.9217; 0.1457 0.9168 0.9315; 0.3380 0.9953 0.2326; 0.5069 0.2428 0.2107; 0.3266 0.2107 0.4335; 0.5248 0.4171 0.4378; 0.3341 0.9556 0.7033; 0.5224 0.2360 0.6625; 0.3331 0.1824 0.9491; 0.4916 0.4231 0.9713; 0.3565 0.4979 0.2035; 0.5129 0.7652 0.1821; 0.3476 0.6750 0.4373; 0.5347 0.9024 0.4361; 0.3120 0.4991 0.6839; 0.5312 0.7482 0.6721; 0.3242 0.6641 0.0008; 0.5131 0.8765 0.9154; 0.6733 0.0001 0.2106; 0.8348 0.2371 0.1775; 0.6763 0.1646 0.4378; 0.8368 0.4123 0.4475; 0.6732 0.9999 0.6851; 0.8353 0.2503 0.6849; 0.6716 0.1902 0.9150; 0.8178 0.4099 0.9339; 0.6636 0.4913 0.1850; 0.8393 0.7604 0.2097; 0.6764 0.6615 0.4456; 0.8393 0.9182 0.4475; 0.6966 0.5099 0.6788; 0.8321 0.7561 0.6942; 0.6378 0.6405 0.9246; 0.8579 0.9398 0.9143"}}, "run_times": ["one phase's search with PET-MAD, and its r²SCAN+rVV10 relaxations in our DFT code, 2 runs (96 atoms): 187 to 205 s each on 8 vCPUs (AMD EPYC).", "one phase's r²SCAN+rVV10 relaxations in our DFT code as a clamped film, with starts and steps from PET-MAD (96 atoms): 145 s on 8 vCPUs (Intel Xeon).", "one route's r²SCAN+rVV10 relaxations and elastic bands in our DFT code, with starts and steps from PET-MAD (96 atoms): 1,474 s on 8 vCPUs (AMD EPYC 9755).", "r²SCAN+rVV10 single points in our DFT code, with a search for lower electronic states and Bader charges (96 atoms): 553 s on 8 vCPUs (AMD EPYC 9755).", "the phases, bands and saddle relaxed again in r²SCAN, in our DFT code, with steps from PET-MAD (96 atoms): 837 s on 8 vCPUs (AMD EPYC 9755).", "r²SCAN single points in our DFT code, with a search for lower electronic states (96 atoms): 271 s on 8 vCPUs (AMD EPYC 9755).", "the phases, bands and saddle relaxed again in PBEsol, in our DFT code, with steps from PET-MAD (96 atoms): 833 s on 8 vCPUs (AMD EPYC 9755).", "PBEsol single points in our DFT code, with a search for lower electronic states (96 atoms): 68 s on 8 vCPUs (AMD EPYC 9755).", "the phases, bands and saddle relaxed again in LDA, in our DFT code, with steps from PET-MAD (96 atoms): 1,337 s on 8 vCPUs (AMD EPYC 9755).", "LDA single points in our DFT code, with a search for lower electronic states (96 atoms): 48 s on 8 vCPUs (AMD EPYC 9755).", "HSE06 single points in our DFT code, with a search for lower electronic states (96 atoms): 30 s on one H100."]}